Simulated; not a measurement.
{"formula": "BaPuO4", "space_group": "Pbcm", "property": "band gap", "method": {"name": "HSE06, without phonons or spin–orbit coupling", "program": "dft", "known_error": "We have no test on such magnets, and in our tests on four magnetic dioxides of actinides HSE06 missed the measured gap by 0.3 eV on average."}, "notes": ["Spin–orbit coupling, which is left out, splits a partly filled f shell, and may change this gap markedly.", "The remaining notes are on the crystal's structure and ground state.", "A partly filled 5f shell has several states in r²SCAN, and a calculation can end in one that is up to 0.1 eV per atom above the lowest, with another gap and another ranking of the magnetic orders.", "r²SCAN puts the filled 5f levels of plutonium too high and the empty ones too low, so the real gap may be much wider than r²SCAN's, as it was by 1.5 to 2 eV in our tests of three dioxides.", "r²SCAN can choose the wrong magnetic order, or give one to a crystal that really has none."], "caution": "The crystal's structure or ground state is in some doubt; see the notes after the results.", "structure": {"cell": {"a": 5.66, "b": 8.136, "c": 8.256}, "sites": [["Ba", "4d", 0.4711, 0.1995, 0.25], ["Pu", "4a", 0, 0, 0], ["O", "4c", 0.1532, 0.25, 0], ["O", "4d", 0.1195, 0.5247, 0.25], ["O", "8e", 0.2921, 0.5745, 0.5705]], "relaxed_in": "r²SCAN", "starting_structure": "a calculated one from the Alexandria database"}, "values": {"band_gap_eV": 2.49, "gap_type": "direct", "valence_top_at": "Γ", "conduction_bottom_at": "Γ", "least_direct_gap_eV": 2.49, "band_gap_with_spin_orbit_eV": null}, "ground_state": {"method": "r²SCAN", "program": "dft", "energy_above_hull_meV_per_atom": 0, "band_gap_eV": 0.82, "band_gap_with_spin_orbit_eV": 0.62, "magnetic_order": "ferromagnetic", "kind_of_order_is_decided_in_this_method": false}, "notes_on_the_results": {"notes": ["Both edges belong to the majority spin.", "HSE06 with spin–orbit coupling isn't set up here for magnets. The change that the coupling makes in r²SCAN would leave a gap of 2.29 eV, but what it does to this partly filled shell there needn't hold in HSE06.", "The remaining notes are on the crystal's structure and ground state.", "The ground state's moments on plutonium are the spins alone, without the orbital moments that spin–orbit coupling brings. The real moments on plutonium, and their order, may be quite different, or they may vanish.", "The magnetic order is undecided, since the lowest states are too close to rank with confidence."]}, "run_times": {"this_property": ["HSE06 single point with band energies, 2 runs (24 atoms, 24 k-points, bands at 6 k-points, spin-polarised): 9.3 to 19 min each on 16 vCPUs.", "PBEsol+U single point, 2 runs (24 atoms, 8 k-points, spin-polarised): 20 to 24 s each on 4 vCPUs (Intel Xeon).", "PBEsol+U search for the lowest filling of the orbitals (24 atoms, 8 k-points, spin-polarised, light settings): 1.8 min on 4 vCPUs (Intel Xeon).", "Together these used 7.8 vCPU-hours."]}}